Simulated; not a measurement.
{"formula": "BaCu2GaGe", "space_group": "P4/nmm", "property": "relaxed structure and formation energy", "method": {"name": "r²SCAN", "program": "dft", "known_error": "On alloys and other crystals with few anions or none in our tests, it missed measured formation enthalpies by 0.05 eV per atom and volumes by 1.5% on average. Its competing phases and elements may have used any of our builds. Put on one zero, their energies agreed within 0.13 meV per atom in nine of ten, but about one magnetic run in fifty ended in another state."}, "notes": ["A learned potential took the relaxation's first steps, and DFT finished it. No distortion of lower symmetry was looked for, except any that an order of spins or orbitals brings, so the crystal may be unstable against one.", "The hull is built from a list of measured and predicted phases of these elements, in the same method. Most of those were relaxed by a learned potential and then loosely by DFT, which in a few left the potential's cell as it was.", "In our tests the cohesive energies of 22 transition metals missed by 0.4 eV per atom on average, and a compound carries its elements' errors in proportion.", "The states at the Fermi level are averaged over about 0.1 eV.", "A label such as Cu1 counts that element's sites, in the structure's order.", "The formation energy is relative to bcc Ba, fcc Cu, α-Ga and diamond Ge.", "Our list of phases has no other structure of this formula, so none was compared."], "structure": {"origin_choice": 2, "cell": {"a": 4.375, "c": 10.508}, "sites": [["Ba", "2c", 0.25, 0.25, 0.2446], ["Cu", "2a", 0.75, 0.25, 0], ["Cu", "2c", 0.25, 0.25, 0.6248], ["Ga", "2b", 0.75, 0.25, 0.5], ["Ge", "2c", 0.25, 0.25, 0.8832]], "relaxed_in": "r²SCAN", "before_relaxation": {"source": "a calculated one from the Open Quantum Materials Database", "space_group": "P4/nmm", "origin_choice": 2, "cell": {"a": 4.452, "c": 10.464}, "sites": [["Ba", "2c", 0.25, 0.25, 0.2431], ["Cu", "2a", 0.75, 0.25, 0], ["Cu", "2c", 0.25, 0.25, 0.6265], ["Ga", "2b", 0.75, 0.25, 0.5], ["Ge", "2c", 0.25, 0.25, 0.8802]]}}, "values": {"formation_energy_eV_per_atom": -0.291, "energy_above_hull_meV_per_atom": 103, "cohesive_energy_eV_per_atom": 3.6, "band_gap_eV": 0.0, "states_at_fermi_level_per_eV_per_atom": 0.53, "unenhanced_sommerfeld_coefficient_mJ_per_K2_per_mol_of_atoms": 1.24, "density_g_per_cm3": 6.72, "volume_Å3_per_atom": 20.11, "magnetic_order": "none", "dimensions_of_bonding": 3, "is_polar": false, "nearest_neighbours_Å": {"Cu–Ge": 2.51, "Cu–Ga": 2.55, "Ba–Ge": 3.37}, "neighbours": {"Ba": "4 Ge at 3.37 Å, 8 Cu at 3.38 Å and 4 Ga at 3.46 Å [1 more Ge at 3.80 Å]", "Cu1": "4 Ge at 2.51 Å, 4 Cu at 3.09 Å and 4 Ba at 3.38 Å", "Cu2": "4 Ga at 2.55 Å, 1 Ge at 2.71 Å and 4 Ba at 3.38 Å", "Ga": "4 Cu at 2.55 Å, 4 Ga at 3.09 Å and 4 Ba at 3.46 Å", "Ge": "5 Cu (4 at 2.51 and 1 at 2.71 Å) and 4 Ba at 3.37 Å [1 more Ba at 3.80 Å]"}, "shortest_distances_of_other_pairs_Å": {"Ge–Ge": 3.95}, "lowest_mixture_of_other_formulas": [{"formula": "Cu5Ga", "space_group": "P-62m", "share_of_atoms": 0.3, "formation_energy_eV_per_atom": -0.075, "structure_is_by_analogy": true}, {"formula": "Ba2CuGe3", "space_group": "Fmmm", "share_of_atoms": 0.3, "formation_energy_eV_per_atom": -0.602, "structure_is_from": "OQMD"}, {"formula": "Ba2Ga3Ge", "space_group": "Fmmm", "share_of_atoms": 0.3, "formation_energy_eV_per_atom": -0.638, "structure_is_from": "OQMD"}, {"formula": "Cu", "share_of_atoms": 0.1}], "energy_above_that_mixture_meV_per_atom": 103}, "notes_on_the_results": {"notes": ["No lower state came from starting with parallel spins."]}, "run_times": {"relaxation_and_ground_state": ["The learned potential PET-MAD, first guess at the structure, which DFT may not use (10 atoms): 18 s on 4 vCPUs (Intel Xeon).", "r²SCAN single point, 5 runs (10 atoms): from 13 s (192 k-points, light settings) to 24 s (432 k-points) on 4 vCPUs (Intel Xeon), summing to 97 s.", "r²SCAN relaxation (10 atoms, 196 k-points, 6 steps): 17 s on 16 vCPUs (Intel Xeon).", "r²SCAN single point with band energies (10 atoms, 256 k-points, bands at 115 k-points): 23 s on 16 vCPUs (Intel Xeon).", "Together these used 18 vCPU-minutes."]}}